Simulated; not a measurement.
{"formula": "CrZnAl2", "space_group": "P4/mmm", "property": "plasma frequency and Fermi velocity", "method": {"name": "r²SCAN", "program": "The DFT code and BoltzTraP2 26.3.1", "known_error": "In our tests on 28 metals, its plasma frequencies missed the measured ones by 13% in the median and were mostly too high, most of all in the magnets Fe and FeSn, at 1.7 and 2.6 times the measured."}, "notes": ["BoltzTraP2 interpolated the bands from 320 irreducible k-points. The sums over the Fermi surface are at 300 K, without spin–orbit coupling. The plasma frequency is Drude's, unscreened. All electrons are taken to have one mean free path λ, which isn't calculated. Correlations that make electrons heavier are left out.", "These are the figures of the magnetic order that is given, and can change much with that order.", "The remaining notes are on the crystal's structure and ground state.", "r²SCAN puts the magnetic metals Cr, Fe and Co too low in energy beside many of their compounds, so one that has been made can seem unstable, most of all where that element is among its competing phases.", "r²SCAN can give a metal moments that are too large, or that the real one lacks, and can choose the wrong order."], "structure": {"cell": {"a": 3.906, "c": 3.788}, "sites": [["Cr", "1a", 0, 0, 0], ["Zn", "1c", 0.5, 0.5, 0], ["Al", "2e", 0, 0.5, 0.5]], "relaxed_in": "r²SCAN", "starting_structure": "a calculated one from the Alexandria database"}, "values": {"plasma_frequency_eV": 5.98, "rms_fermi_velocity_1e5_m_per_s": 7.72, "resistivity_times_mean_free_path_1e-16_ohm_m2": 11.0, "lowest_plasma_frequency_eV": 5.79, "highest_plasma_frequency_eV": 6.34, "resistivity_times_mean_free_path_along_best_axis_1e-16_ohm_m2": 10.2, "resistivity_times_mean_free_path_along_worst_axis_1e-16_ohm_m2": 11.5, "spin_polarisation_of_current_percent": 3}, "ground_state": {"method": "r²SCAN", "program": "dft", "energy_above_hull_meV_per_atom": 31, "magnetic_order": "ferromagnetic"}, "notes_on_the_results": {"notes": ["The plasma frequency is 5.79 eV in the ab plane and 6.34 along c, with a root mean square of 5.98.", "The resistivity times λ is 11.5 × 10⁻¹⁶ Ω m² in the ab plane and 10.2 along c, with a harmonic mean of 11.0.", "The mean plasma frequency is 4.30 eV for the majority spin and 4.15 eV for the minority spin, which add in squares. In these sums the two spins have 0.18 and 0.15 states per eV and atom, with root-mean-square velocities of 7.51 and 7.97 × 10⁵ m/s. With one relaxation time, the current's spin polarisation is 3%, in favour of the majority spin."]}, "run_times": {"this_property": ["r²SCAN single point with band energies (4 atoms, 3,456 k-points, bands at 129 k-points, spin-polarised): 29 s on 4 vCPUs (Intel Xeon).", "r²SCAN single point with band energies, 2 runs (4 atoms, 3,456 k-points, bands at 320 k-points, spin-polarised): 6 to 11 s each on 16 vCPUs.", "BoltzTraP2, band interpolation and Boltzmann transport, 2 runs (4 atoms, 6 bands): 12 s (129 irreducible k-points) and 15 s (320 irreducible k-points) on 4 vCPUs.", "Together these used 8.3 vCPU-minutes."]}}